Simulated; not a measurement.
{"material": "amorphous Sn₇₁Ga₂₉ oxide", "nominal_atomic_percent": {"Ga": 10.16, "O": 64.97, "Sn": 24.87}, "how_its_cells_were_made": "The learned potential PET-MAD-S 1.6 cooled 6 melts of about 99 atoms (starting temperature 3200 to 3700 K) at 71 to 730 K/ps, with its pressure corrected to DFT's, to 45% of their starting temperature, and then to 300 K in a few ps. VASP, in r²SCAN+rVV10 without spin, then relaxed each glass's atoms and volume at 0 K. Springs kept the hot anions from pairing. So fast a quench leaves more disorder than a real glass has, and the composition may really crystallise or unmix.", "cell": "Number 1 of 6. One cell's values scatter about the glass's.", "atoms_in_the_cell": {"Ga": 10, "O": 65, "Sn": 25}, "structure": {"method": "A learned potential's quench, last relaxed in r²SCAN+rVV10 by our DFT code.", "cubic_cell_side_angstrom": 10.738, "positions_angstrom": {"Ga": [[6.09, 0.34, 5.27], [8.02, 4.76, 5.97], [2.56, 0.34, 0.48], [9.35, 7.39, 3.6], [1.33, 10.04, 8.15], [2.29, 1.92, 3.73], [3.1, 3.93, 6.56], [6.96, 7.74, 6.01], [7.86, 7.28, 0.81], [0.02, 5.97, 10.6]], "O": [[9.25, 2.92, 3.18], [9.72, 4.08, 5.91], [7.31, 10.48, 6.61], [4.54, 10.55, 6.3], [1.35, 9.87, 1.28], [3.05, 1.26, 2.19], [7.69, 2.5, 1.18], [9.65, 0.5, 0.94], [4.97, 5.59, 8.95], [3.45, 7.89, 9.48], [5.87, 10.05, 9.79], [4.92, 4.53, 6.38], [8.33, 1.22, 9.25], [2.65, 5.74, 7.08], [6.66, 5.03, 1.76], [6.33, 3.48, 10.07], [1.52, 1.87, 10.69], [1.25, 5.75, 1.36], [0.18, 7.73, 10.04], [4.39, 5.2, 3.64], [1.33, 3.49, 6.67], [2.05, 0.75, 7.2], [7.46, 3.68, 7.47], [4.01, 9.88, 1.18], [7.61, 0.37, 4.11], [4.51, 7.05, 1.8], [10.38, 2.53, 8.31], [2.27, 10.45, 4.3], [0.11, 10.51, 9.49], [10.64, 10.4, 6.6], [1.47, 3.43, 2.71], [9.53, 5.5, 3.37], [6.38, 7.42, 10.42], [1.61, 5.48, 4.36], [8.38, 8.41, 4.95], [5.56, 7.73, 4.73], [1.2, 4.75, 9.66], [5.15, 10.33, 3.82], [0.01, 6.21, 6.7], [0.2, 8.05, 4.66], [10.23, 8.27, 2.16], [3.27, 8.02, 6.25], [3.51, 4.42, 1.11], [6.85, 0.18, 1.47], [2.62, 7.9, 3.56], [9.63, 5.7, 8.94], [3.74, 2.9, 8.06], [6.9, 4.83, 4.45], [2.96, 10.6, 9.38], [4.83, 1.72, 0.39], [9.12, 1.58, 6.0], [10.19, 3.45, 0.51], [9.06, 5.9, 0.71], [10.06, 10.6, 3.59], [6.2, 2.11, 5.71], [5.85, 8.08, 7.53], [7.84, 6.36, 6.72], [5.87, 1.54, 8.38], [3.43, 2.79, 4.97], [5.46, 2.58, 2.85], [1.15, 8.31, 7.6], [8.47, 8.78, 10.63], [7.58, 7.44, 2.61], [0.68, 2.08, 4.62], [8.66, 8.73, 7.83]], "Sn": [[7.65, 1.68, 7.31], [0.1, 4.49, 7.87], [5.98, 6.4, 3.23], [8.64, 4.23, 1.75], [4.99, 0.65, 2.16], [0.05, 4.03, 4.15], [5.34, 3.66, 1.06], [10.12, 7.49, 8.11], [1.6, 3.74, 0.71], [10.23, 1.68, 10.13], [0.94, 9.36, 3.25], [1.57, 7.01, 5.76], [2.79, 5.99, 2.65], [0.36, 1.64, 6.52], [6.66, 1.23, 10.38], [9.05, 10.28, 5.37], [5.57, 3.88, 8.26], [4.64, 8.32, 0.2], [8.55, 1.07, 2.52], [3.94, 0.88, 7.93], [5.29, 3.56, 4.63], [4.09, 6.95, 7.86], [3.82, 9.2, 4.78], [7.11, 8.77, 9.0], [10.34, 9.34, 0.38]]}}, "density": {"method": "The volume that VASP's r²SCAN+rVV10 gave after the learned potential's quench.", "known_error": "It was 4% from the measured density (root mean square) in 45 oxide glasses and dense films.", "g_per_cm3": 6.31}, "thermal_conductivity": {"method": "Calculated by the harmonic theory of Allen and Feldman, in r²SCAN+rVV10 without spin, by our plane-wave PAW DFT code. That relaxed the cell's atoms again at its volume, to 0.003 eV/Å, and found its force constants by perturbation theory, at 500 eV and Γ. They were interpolated to 4×4×4 wavevectors, with the long-ranged forces of the Born charges. A mode's diffusivity sums its couplings to the others by the heat flux, and we gave that sum's delta function a Gaussian's standard deviation of 1.1 meV, which is four spacings of the lower half of the modes. The modes have Bose–Einstein statistics, and the structure is frozen at every temperature. Anharmonicity, the long free paths of sound waves, any electrons' heat and a film's interfaces are left out.", "known_error": "It usually reads low, and it failed its check on films. For about 55 bulk oxide glasses at room temperature, it gave a median 0.8 of the measured value, and 0.65 to 1.1 for eight in ten. About a quarter of those were measured as diffusivities, which we multiplied by our own heat capacities. For 19 oxide and nitride films the median was 0.8 too, but that range was 0.5 to 1.6, and it predicted the changes between one laboratory's films no better than assuming none. In–Zn and In–Ga–Zn oxides read 0.45 to 0.75, and no oxide of Hf or Zr could be checked. Other temperatures are nearly unchecked, and the cold values can be much lower still, as Si₃N₄'s was at 100 K.", "at_300_k_w_per_m_k": 0.808, "along_x_y_and_z_at_300_k_w_per_m_k": [0.846, 0.772, 0.805], "by_temperature_w_per_m_k": {"100 K": 0.426, "150 K": 0.574, "200 K": 0.68, "250 K": 0.755, "300 K": 0.808, "400 K": 0.874, "500 K": 0.91, "600 K": 0.932}}, "dielectric_response": {"method": "Perturbation theory in r²SCAN+rVV10 by our DFT code, on a shifted 2×2×2 mesh, with the ions' part from the harmonic modes at Γ. One soft mode can dominate that part in a cell.", "known_error": "These weren't themselves checked against measurements. In 356 oxide cells both constants were a median 2% above those of a method in VASP, whose static constant erred by about 25% against measured oxides. That one was 1.6 to 1.8 times too high for five of nine films with much La or Zr, and only 0.4 to 0.6 of the four highest measured constants, those of Nb₂O₅, SrTa₂O₆, LaLuO₃ and a bismuth borate.", "electronic_dielectric_constant": 4.15, "static_dielectric_constant": 14.0, "mean_born_charges_e": {"Ga": 3.12, "O": -2.06, "Sn": 4.1}}, "notes_on_the_results": {"remarks": ["1 of the 6 melts showed Bragg peaks at first, and ended amorphous only when cooled again, faster."]}, "run_times": ["r²SCAN+rVV10 relaxation, perturbation theory with a field and Allen–Feldman sums in our DFT code (100 atoms): 639 s on 16 vCPUs (AMD EPYC)."]}